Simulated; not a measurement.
{"formula": "C3H9Al3NO14P3", "space_group": "Cc", "property": "band gap under pressure", "method": {"name": "r²SCAN+rVV10, from cells of slightly less and more volume with the shape and atoms relaxed, at 0 K", "program": "dft", "known_error": "In our tests of r²SCAN on nine mostly stiff crystals without moments, the gap's dE/d ln V was on average 1.0 eV from the measured one and its dE/dP 7 meV per GPa, though a soft crystal's error per GPa can be many times that."}, "notes": ["The remaining notes are on the crystal's structure and ground state.", "The gap in r²SCAN+rVV10 is typically 20 to 30% too narrow, by our tests."], "caution": "Some of these results are doubtful; see the notes after them.", "values": {"gap_slope_with_pressure_meV_per_GPa": 2.7, "gap_slope_with_log_volume_eV": -0.11, "least_direct_gap_slope_with_log_volume_eV": -0.15, "hydrostatic_bulk_modulus_GPa": 41.2}, "structure": {"cell": {"a": 12.875, "b": 12.449, "c": 8.555, "beta": 95.66}, "sites": [["N", "4a", 0.0021, 0.2458, -0.0043], ["H", "4a", 0.0227, 0.1132, 0.851], ["H", "4a", 0.0242, 0.2403, 0.7571], ["H", "4a", 0.0706, 0.4493, 0.7409], ["H", "4a", 0.1333, 0.2001, 0.8862], ["H", "4a", 0.1448, 0.2787, 0.1116], ["H", "4a", 0.3555, 0.3282, 0.478], ["H", "4a", 0.3632, 0.2042, 0.5807], ["H", "4a", 0.3622, 0.208, 0.371], ["H", "4a", 0.4683, 0.0299, 0.3236], ["Al", "4a", 0.1001, 0.3912, 0.4175], ["Al", "4a", 0.2339, 0.0226, 0.2135], ["Al", "4a", 0.367, 0.3661, 0.9121], ["C", "4a", 0.0486, 0.1966, 0.8654], ["C", "4a", 0.0606, 0.2871, 0.1154], ["C", "4a", 0.3889, 0.2478, 0.4815], ["P", "4a", 0.1149, 0.1398, 0.4662], ["P", "4a", 0.2512, 0.4836, 0.1788], ["P", "4a", 0.3608, 0.1259, 0.9602], ["O", "4a", -0.0017, 0.1223, 0.4768], ["O", "4a", 0.0238, 0.3334, 0.2285], ["O", "4a", 0.044, 0.468, 0.8419], ["O", "4a", 0.1453, 0.2562, 0.4781], ["O", "4a", 0.1422, 0.0906, 0.3101], ["O", "4a", 0.1589, 0.4517, 0.6031], ["O", "4a", 0.1747, 0.0786, 0.6017], ["O", "4a", 0.216, 0.4178, 0.3132], ["O", "4a", 0.2951, 0.1148, 0.1002], ["O", "4a", 0.2936, 0.4082, 0.059], ["O", "4a", 0.3407, 0.4405, 0.741], ["O", "4a", 0.3302, 0.2319, 0.8771], ["O", "4a", 0.3329, 0.0318, 0.8452], ["O", "4a", 0.4755, 0.1207, 0.0164]], "relaxed_in": "r²SCAN+rVV10", "starting_structure": "a calculated one from the Materials Project"}, "ground_state": {"method": "r²SCAN+rVV10", "program": "dft", "energy_above_hull_meV_per_atom": 67, "band_gap_eV": 5.47, "magnetic_order": "none"}, "notes_on_the_results": {"notes": ["With 2% less and more volume (steps of 0.02 in ln V), and the shape and atoms relaxed, the pressure changes by +0.84 and −0.80 GPa, which is a bulk modulus of 41.2 GPa. Each 1% of volume changes a by 0.28%, b by 0.28% and c by 0.43%, and the angles too.", "The r²SCAN+rVV10 gap changes by +2 meV when squeezed and by −2 meV when stretched, so dE/d ln V is −0.11 eV and dE/dP is 2.7 meV per GPa.", "The least direct gap changes by +3 meV when squeezed and by −3 meV when stretched, so its dE/d ln V is −0.15 eV and its dE/dP is 3.8 meV per GPa.", "A slope of under 1 eV in the volume is within the method's error, so even its sign is unsure."]}, "run_times": {"this_property": ["r²SCAN+rVV10 relaxation in a fixed cell, 7 runs (66 atoms, 60 k-points): from 60 s (5 steps) to 5.7 min (10 steps) on 16 vCPUs, summing to 16 min.", "r²SCAN+rVV10 single point with band energies, 3 runs (66 atoms, 18 k-points, bands at 42 k-points): 27 to 69 s each on 16 vCPUs, summing to 2.0 min.", "Together these used 4.9 vCPU-hours."]}}